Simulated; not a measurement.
{"material": "Ga0.75Sc0.25N with B on 8.33% of the cation sites, stress-free", "series": ["Wurtzites with 4 B on cation sites, in a cell of 48 formula units, stress-free: the host changes", "Ga0.75Sc0.25N with n B on cation sites, in a cell of 48 formula units, stress-free: the number n changes", "Ga0.75Sc0.25N with 4 X on cation sites, in a cell of 48 formula units, stress-free: the element X changes"], "method": "Plane-wave PAW DFT in our DFT code, with static nuclei, in a neutral periodic cell of 48 formula units, Ga32Sc12B4N48. Structures were searched with the learned potential PET-MAD, which also proposed the steps, and relaxed on r²SCAN+rVV10's forces at the k-point (¼, ¼, ¼). Values in r²SCAN, PBEsol and LDA are each relaxed again in that functional, on its own lattice, and HSE06's are single points on the r²SCAN+rVV10 structures. Energies, gaps and charges are taken on four k-points that include Γ, after a search for lower electronic states, which also tries spin in the main method, and in the others if the gap is narrow. A gap is between the last filled and the first empty level there, a defect's included. The smooth cutoff is centred at 570 eV, or 510 eV in HSE06. The cell's size and c/a are free, and it keeps its hexagonal shape. The cations are in one fixed quasi-random arrangement. Coordinations are Hoppe's effective ones, with their weighted bond lengths. The dopants' and vacancies' sites aren't searched again in the reversed state, so it can differ in energy. Uniform reversal is a climbing elastic band on which the columns of atoms along c are held in step. The atoms are otherwise free. A barrier is its top over the starting state. That top wasn't tested for a second unstable direction, so a lower way may lie beside it. The polarisation is half the charge that a reversal moves along c, by Berry phases. Those phases, and the images' and the reversed state's energies, are at (¼, ¼, ¼). The steepest slope is the field along c at which the band's own path would run downhill throughout. Nothing is relaxed in a field, so it only estimates the intrinsic coercive field. Real films switch by nuclei and moving walls, at lower fields. The free path holds no atoms, and its barrier depends on the cell's size. It was searched with PET-MAD, on which its way between the saddles rests. The other methods have only the saddle that is highest in the main one.", "known_errors": ["The checks against measurements give mean differences, for r²SCAN+rVV10 unless another method is named. Our marks were set beforehand. A value's is in brackets, and changes between compositions or stresses have to be within 50% of their size, with 80% going the right way.", "The polarisation, against the remanent one of AlScN, AlBN, AlYN, AlGdN, GaScN and ZnMgO films: 7% off on 15 values (mark 10%); the changes are 37% off; 6 of 6 go the right way. This met our marks.", "The steepest slope of a uniform reversal's energy against its polarisation, in stress-free cells, against alloy films' coercive fields: 4.0 times as large on 9 values (mark 50%). This missed our marks. In clamped AlScN it's 6 times. Films switch by nuclei and moving walls.", "That slope's relative changes, against those of coercive fields: the changes are 39% off; 12 of 14 go the right way. This met our marks.", "Barriers have no measured values. Other dopants weren't checked, nor the effects of vacancies.", "VASP's r²SCAN+rVV10 differs by 1% on 6 barriers (of 228 meV per formula unit on average).", "In undoped crystals, on 24 barriers (of 409 meV per formula unit on average), the differences from the RPA are 3% for r²SCAN+rVV10, 4% for r²SCAN, 8% for PBEsol, 4% for LDA and 2% for HSE06.", "The free path is searched twice, the second time harder, and the lower sound one is kept. ", "Our DFT code warns that the Berry phases' mesh is coarse, but 2×2×4 k-points changed 7 polarisations by 0.2% at most.", "Another quasi-random arrangement of the dopants changed 12 uniform barriers by 4% on average, and 19 meV per formula unit at most."], "starting_state": {"r²SCAN+rVV10": {"a_A": 3.247, "c_A": 5.127, "c_over_a": 1.579, "mean_u": 0.3788, "least_and_most_buckling_of_a_column_A": [0.44, 0.95], "volume_per_cation_site_A3": 23.41, "by_element": {"Ga": {"coordination": 4.0, "bond_A": 1.951, "bader_charge_e": 1.65}, "B": {"coordination": 2.9, "bond_A": 1.503, "bader_charge_e": 2.25}, "Sc": {"coordination": 3.9, "bond_A": 2.075, "bader_charge_e": 1.89}, "N": {"coordination": 3.2, "bond_A": 1.861, "bader_charge_e": -1.76}}}, "gap_eV": {"r²SCAN+rVV10": 2.3, "HSE06": 3.12}}, "uniform_reversal": {"by the layered hexagonal structure": {"motion": "Each buckled layer flattens, and buckles the other way.", "barrier_meV_per_formula_unit": {"r²SCAN+rVV10": 252.7, "r²SCAN": 260.7, "PBEsol": 236.6, "LDA": 240.8, "HSE06": 261.4}, "polarisation_uC_per_cm2": {"r²SCAN+rVV10": 126.4, "r²SCAN": 126.2, "PBEsol": 126.6, "LDA": 128.7}, "steepest_slope_as_a_field_there_and_back_MV_per_cm": {"r²SCAN+rVV10": [23.9, 27.5], "r²SCAN": [24.2, 27.6], "PBEsol": [22.5, 26.6], "LDA": [23.3, 27.4]}, "reversed_state's_energy_meV_per_formula_unit": {"r²SCAN+rVV10": 5.4, "r²SCAN": 7.7, "PBEsol": 1.2, "LDA": -1.1}, "r²SCAN+rVV10": {"anions'_mean_travel_against_the_cations_A": 1.226, "effective_charge_of_an_anion_over_that_travel_e": -3.01, "images": {"charge_switched_uC_per_cm2": [0.0, 4.1, 12.6, 29.0, 59.3, 93.7, 126.2, 165.5, 200.6, 230.1, 244.4, 251.6, 252.9], "energy_meV_per_formula_unit": [0.0, 11.6, 29.0, 79.4, 176.0, 239.7, 252.4, 233.8, 162.8, 63.1, 11.2, 9.5, 5.4], "largest_force_left_eV_per_A": 0.06}}, "top": {"r²SCAN+rVV10": {"a_A": 3.332, "c_A": 4.737, "c_over_a": 1.422, "mean_u": 0.4982, "least_and_most_buckling_of_a_column_A": [-0.02, 0.04], "volume_per_cation_site_A3": 22.77, "by_element": {"Ga": {"coordination": 3.6, "bond_A": 1.953, "bader_charge_e": 1.67}, "B": {"coordination": 2.7, "bond_A": 1.474, "bader_charge_e": 2.25}, "Sc": {"coordination": 4.3, "bond_A": 2.106, "bader_charge_e": 1.9}, "N": {"coordination": 3.1, "bond_A": 1.872, "bader_charge_e": -1.77}}}, "gap_eV": {"r²SCAN+rVV10": 1.94, "HSE06": 2.74}}}}, "lowest_free_path_found": {"search": "PET-MAD relaxed 10 paths, towards 1 reversed state. The one that was kept, by its r²SCAN+rVV10 top, began as the route by the layered hexagonal structure, taken by single columns. It has 17 high summits in PET-MAD, of which r²SCAN+rVV10 refined 1.", "barrier_meV_per_formula_unit": {"r²SCAN+rVV10": 77.3, "r²SCAN": 78.1, "PBEsol": 66.8, "LDA": 67.7, "HSE06": 75.0}, "r²SCAN+rVV10": {"barrier_eV_per_cell": 3.71, "barrier_over_the_lowest_uniform_one": 0.31, "columns_at_the_top": {"under a fifth of the way": 10, "on their way": 1, "over four fifths of the way": 13}}, "top": {"r²SCAN+rVV10": {"a_A": 3.264, "c_A": 5.063, "c_over_a": 1.551, "mean_u": 0.5196, "least_and_most_buckling_of_a_column_A": [-0.83, 0.77], "volume_per_cation_site_A3": 23.35, "by_element": {"Ga": {"coordination": 3.9, "bond_A": 1.947, "bader_charge_e": 1.65}, "B": {"coordination": 3.5, "bond_A": 1.571, "bader_charge_e": 2.24}, "Sc": {"coordination": 4.0, "bond_A": 2.081, "bader_charge_e": 1.89}, "N": {"coordination": 3.3, "bond_A": 1.893, "bader_charge_e": -1.76}}}, "gap_eV": {"r²SCAN+rVV10": 2.58, "HSE06": 3.41}}}, "changes": {"from": "GaN with Sc on 25% of the cation sites, stress-free", "the barrier to uniform reversal by the layered hexagonal structure, in meV per formula unit": {"r²SCAN+rVV10": -15.5, "r²SCAN": -18.1, "PBEsol": -11.7, "LDA": -11.3, "HSE06": -14.7, "methods_agree_on_the_sign": "yes"}, "the barrier on the lowest free path found, in meV per formula unit": {"r²SCAN+rVV10": -18.1, "r²SCAN": -12.6, "PBEsol": -21.9, "LDA": -26.7, "HSE06": -13.1, "methods_agree_on_the_sign": "yes"}, "the polarisation that reverses by the layered hexagonal structure, in μC/cm²": {"r²SCAN+rVV10": 5.0, "r²SCAN": 5.1, "PBEsol": 5.1, "LDA": 5.0, "methods_agree_on_the_sign": "yes"}}, "r²SCAN+rVV10_structure_at_the_top_by_the_layered_hexagonal_structure": {"cell_A": [[9.995, 0.0, 0.0], [0.0, 11.542, 0.0], [0.0, 0.0, 9.473]], "fractional_positions": {"Ga": "0.9932 0.0096 0.9599; 0.1590 0.2573 0.9901; 0.9959 0.1632 0.2154; 0.1492 0.4378 0.2188; 0.9956 0.0027 0.4802; 0.1587 0.2517 0.4458; 0.9904 0.1929 0.7220; 0.9849 0.4912 0.9321; 0.1554 0.9143 0.2156; 0.9944 0.4899 0.5114; 0.1548 0.7474 0.4777; 0.9869 0.6628 0.7210; 0.1603 0.9203 0.7254; 0.3307 0.1650 0.2156; 0.5030 0.4086 0.2339; 0.5044 0.2442 0.4782; 0.3376 0.4951 0.9874; 0.5076 0.7294 0.9659; 0.5037 0.9164 0.2157; 0.5044 0.7469 0.4730; 0.5077 0.9084 0.7240; 0.8262 0.2690 0.9784; 0.6713 0.1610 0.2098; 0.6731 0.9973 0.4717; 0.8322 0.2526 0.4571; 0.6782 0.1741 0.7306; 0.8325 0.7345 0.9648; 0.8440 0.9084 0.2173; 0.6770 0.4930 0.4654; 0.8414 0.7477 0.4742; 0.6796 0.6562 0.7070; 0.8355 0.9185 0.7219", "B": "0.2091 0.3875 0.7172; 0.0029 0.6765 0.2211; 0.8268 0.4204 0.7122; 0.6692 0.5046 0.9780", "Sc": "0.1489 0.7471 0.9661; 0.3331 0.9959 0.9685; 0.5060 0.2609 0.9714; 0.3329 0.9946 0.4712; 0.3272 0.1712 0.7223; 0.5153 0.4206 0.7140; 0.3257 0.6700 0.2206; 0.3236 0.4899 0.4567; 0.3260 0.6604 0.7219; 0.6740 0.9912 0.9682; 0.8431 0.4324 0.2190; 0.6764 0.6654 0.2307", "N": "0.9981 0.0038 0.2156; 0.1616 0.2456 0.2184; 0.9965 0.1685 0.4870; 0.1441 0.4130 0.4345; 0.9969 0.0131 0.7240; 0.1580 0.2797 0.7172; 0.9915 0.1806 0.9501; 0.1568 0.4221 0.0013; 0.0026 0.5510 0.2154; 0.1340 0.7459 0.2140; 0.9994 0.6578 0.5064; 0.1530 0.9114 0.4673; 0.9583 0.4811 0.7209; 0.1601 0.7566 0.7279; 0.9873 0.6523 0.9271; 0.1531 0.9246 0.9725; 0.3325 0.9969 0.2196; 0.5001 0.2438 0.2126; 0.3293 0.1747 0.4773; 0.5062 0.4088 0.4822; 0.3353 0.9913 0.7196; 0.5087 0.2477 0.7325; 0.3218 0.1751 0.9596; 0.5325 0.4417 0.9602; 0.3383 0.4904 0.2245; 0.5010 0.7557 0.2200; 0.3286 0.6708 0.4695; 0.5127 0.9109 0.4792; 0.3007 0.4751 0.7147; 0.5118 0.7373 0.7189; 0.3334 0.6585 0.9692; 0.5036 0.8938 0.9606; 0.6718 0.9942 0.2146; 0.8356 0.2459 0.2119; 0.6700 0.1633 0.4687; 0.8415 0.4130 0.4430; 0.6723 0.0051 0.7254; 0.8257 0.2859 0.7219; 0.6773 0.1691 0.9708; 0.7996 0.4363 0.9890; 0.6554 0.4949 0.2455; 0.8699 0.7412 0.2243; 0.6722 0.6651 0.4659; 0.8364 0.9144 0.4644; 0.7028 0.4902 0.6912; 0.8262 0.7565 0.7172; 0.6710 0.6367 0.9754; 0.8452 0.9008 0.9745"}}, "run_times": ["one route's r²SCAN+rVV10 relaxations and elastic bands in our DFT code, with starts and steps from PET-MAD (96 atoms): 1,452 s on 8 vCPUs (AMD EPYC).", "a search for paths with PET-MAD, and its r²SCAN+rVV10 saddles in our DFT code, 2 runs (96 atoms): 3,084 to 4,237 s each on 16 vCPUs (AMD EPYC).", "r²SCAN+rVV10 single points in our DFT code, with a search for lower electronic states and Bader charges (96 atoms): 527 s on 16 vCPUs (AMD EPYC).", "the phases, bands and saddle relaxed again in r²SCAN, in our DFT code, with steps from PET-MAD (96 atoms): 752 s on 8 vCPUs (AMD EPYC).", "r²SCAN single points in our DFT code, with a search for lower electronic states (96 atoms): 203 s on 16 vCPUs (AMD EPYC).", "the phases, bands and saddle relaxed again in PBEsol, in our DFT code, with steps from PET-MAD (96 atoms): 546 s on 8 vCPUs (AMD EPYC).", "PBEsol single points in our DFT code, with a search for lower electronic states (96 atoms): 71 s on 16 vCPUs (AMD EPYC).", "the phases, bands and saddle relaxed again in LDA, in our DFT code, with steps from PET-MAD (96 atoms): 803 s on 8 vCPUs (AMD EPYC).", "LDA single points in our DFT code, with a search for lower electronic states (96 atoms): 53 s on 16 vCPUs (AMD EPYC).", "HSE06 single points in our DFT code, with a search for lower electronic states (96 atoms): 48 s on one H200.", "r²SCAN+rVV10 single points in our DFT code, with a search for lower electronic states and Berry phases (96 atoms): 237 s on 16 vCPUs (AMD EPYC).", "r²SCAN single points in our DFT code, with a search for lower electronic states and Berry phases (96 atoms): 335 s on 16 vCPUs (AMD EPYC).", "PBEsol single points in our DFT code, with a search for lower electronic states and Berry phases (96 atoms): 122 s on 16 vCPUs (AMD EPYC).", "LDA single points in our DFT code, with a search for lower electronic states and Berry phases (96 atoms): 110 s on 16 vCPUs (AMD EPYC)."]}